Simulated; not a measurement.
{"formula": "MgIn3Bi", "space_group": "P-1", "property": "relaxed structure and formation energy", "method": {"name": "r²SCAN+rVV10", "program": "dft"}, "notes": ["The values with spin–orbit coupling rest on a further run, with no atom moved. All the others leave it out.", "The hull is built from a list of measured and predicted phases of these elements, in the same method. Most of those were relaxed by a learned potential and then loosely by DFT, which in a few left the potential's cell as it was.", "Without spin–orbit coupling, which lowers free atoms of Tl, Pb, Bi and Po, the cohesive energy is too high.", "The states at the Fermi level are averaged over about 0.1 eV.", "A label such as In1 counts that element's sites, in the structure's order.", "The formation energy is relative to hcp Mg, fcc In and rhombohedral Bi.", "Our list of phases has no other structure of this formula, so none was compared."], "values": {"formation_energy_eV_per_atom": -0.019, "energy_above_hull_meV_per_atom": 90, "cohesive_energy_eV_per_atom": 2.48, "band_gap_eV": 0.0, "states_at_fermi_level_per_eV_per_atom": 0.39, "unenhanced_sommerfeld_coefficient_mJ_per_K2_per_mol_of_atoms": 0.92, "density_g_per_cm3": 7.31, "volume_Å3_per_atom": 26.24, "magnetic_order": "none", "formation_energy_with_spin_orbit_eV_per_atom": -0.017, "band_gap_with_spin_orbit_eV": 0.0, "states_at_fermi_level_with_spin_orbit_per_eV_per_atom": 0.38, "dimensions_of_bonding": 3, "is_polar": false, "nearest_neighbours_Å": {"Mg–In": 3.12, "Mg–Bi": 3.13, "In–In": 3.14}, "neighbours": {"Mg": "8 In at 3.12 to 3.33 Å, 2 Bi at 3.13 and 3.17 Å and 1 Mg at 3.33 Å", "In1": "6 In at 3.14 to 3.71 Å and 5 Bi at 3.28 to 3.69 Å", "In2": "6 In at 3.15 to 3.71 Å, 3 Bi (1 at 3.15 and 2 at 3.30 Å) and 3 Mg (2 at 3.27 and 1 at 3.33 Å) [cuboctahedron]", "In3": "5 Mg at 3.12 to 3.27 Å, 6 In at 3.15 to 3.46 Å and 1 Bi at 3.44 Å [cuboctahedron]", "Bi": "2 Mg at 3.13 and 3.17 Å and 9 In at 3.15 to 3.69 Å"}, "lowest_mixture_of_other_formulas": [{"formula": "In", "share_of_atoms": 0.533}, {"formula": "Mg3Bi2", "space_group": "P-3m1", "share_of_atoms": 0.333, "formation_energy_eV_per_atom": -0.31, "structure_is_from": "the Materials Project"}, {"formula": "InBi", "space_group": "F-43m", "share_of_atoms": 0.133, "formation_energy_eV_per_atom": -0.04, "structure_is_from": "the Materials Project"}], "energy_above_that_mixture_meV_per_atom": 90}, "structure": {"cell": {"a": 4.338, "b": 5.665, "c": 11.491, "alpha": 88.22, "beta": 89.49, "gamma": 68.37}, "sites": [["Mg", "2i", 0.0569, 0.3856, 0.3666], ["In", "2i", 0.1551, 0.1909, 0.0444], ["In", "2i", 0.232, 0.0267, 0.7326], ["In", "2i", 0.3501, 0.7999, 0.4526], ["Bi", "2i", 0.477, 0.5464, 0.1803]], "relaxed_in": "r²SCAN+rVV10", "before_relaxation": {"source": "a calculated one from the Alexandria database", "space_group": "P-1", "cell": {"a": 4.427, "b": 5.933, "c": 11.177, "alpha": 86.26, "beta": 89.68, "gamma": 69.13}, "sites": [["Mg", "2i", 0.0557, 0.3887, 0.3624], ["In", "2i", 0.1531, 0.1962, 0.0475], ["In", "2i", 0.2387, 0.0139, 0.7429], ["In", "2i", 0.3502, 0.7987, 0.4505], ["Bi", "2i", 0.4713, 0.5633, 0.1759]]}}, "notes_on_the_results": {"notes": ["DFT reaches this structure both by itself and after a learned potential has taken the relaxation's first steps. No distortion of lower symmetry was looked for, except any that an order of spins or orbitals brings, so the crystal may be unstable against one.", "The InBi in the mixture lies 13 meV per atom below a measured form, which is in space group P4/nmm (COD 9008957).", "No moments survive from a start with parallel spins."], "on_the_method": {"known_error": "On compounds with a large volume per atom in our tests, it missed measured formation enthalpies by 0.06 eV per atom and volumes by 1.7% on average. Its competing phases and elements may have used any of our builds. Put on one zero, their energies agreed within 0.13 meV per atom in nine of ten, but about one magnetic run in fifty ended in another state."}}, "run_times": {"relaxation_and_ground_state": ["The learned potential PET-MAD, first guess at the structure, which DFT may not use (10 atoms): 17 s on 4 vCPUs (Intel Xeon).", "r²SCAN+rVV10 single point, 4 runs (10 atoms): from 7 s (160 k-points, light settings) to 13 s (160 k-points, spin-polarised, light settings) on 16 vCPUs (Intel Xeon), summing to 41 s.", "r²SCAN+rVV10 relaxation, 4 runs (10 atoms): from 16 s (72 k-points, 5 steps) to 48 s (168 k-points, 11 steps) on 16 vCPUs (Intel Xeon), summing to 2.5 min.", "r²SCAN+rVV10 single point with band energies (10 atoms, 189 k-points, bands at 499 k-points): 15 s on 16 vCPUs (AMD EPYC).", "r²SCAN+rVV10 single point with density of states (10 atoms, 80 k-points, 640-point k-mesh for the density of states): 21 s on 16 vCPUs (Intel Xeon).", "r²SCAN+rVV10+SOC single point with density of states (10 atoms, 80 k-points, 640-point k-mesh for the density of states): 81 s on 16 vCPUs (Intel Xeon).", "Together these used 84 vCPU-minutes."]}}